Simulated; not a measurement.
{"formula": "CrV3Se8", "space_group": "R-3m", "property": "magnetic ground state among collinear orders", "method": {"name": "r²SCAN+rVV10", "program": "dft", "known_error": "On metals of V to Ni other than oxides and halides in our tests, it told rightly whether a magnet has a net moment or is an antiferromagnet in 82 of 96, made strong magnets' net moments 14% too large on average, and gave moments to 13 of 22 that have no magnetic order. Its competing phases and elements may have used any of our builds. Put on one zero, their energies agreed within 0.13 meV per atom in nine of ten, but about one magnetic run in fifty ended in another state."}, "notes": ["The moments are spins alone, and a site's is that within a sphere whose radius is about 0.4 of its atom's shortest bond.", "A label such as Se1 counts that element's sites, in the structure's order.", "The polarisation is averaged over about 0.1 eV.", "Moments that are too large can reverse the polarisation's sign, as they do in iron.", "In our tests, without rVV10, r²SCAN made most magnetic metals' net moments too large, a few by over half. A weak moment can be several times too large, and even a large one may not be real.", "Without a U, r²SCAN+rVV10 can turn an insulating sulfide or selenide with moments into a metal, as r²SCAN did GaV₄S₈ in our tests, though most such metals had no gap in HSE06 either."], "caution": "Some of these results are doubtful; see the notes after them.", "structure": {"cell": {"a": 6.758, "c": 18.969}, "sites": [["Cr", "3a", 0, 0, 0], ["V", "9e", 0.5, 0, 0], ["Se", "6c", 0, 0, 0.2522], ["Se", "18h", 0.1662, 0.8338, 0.0816]], "relaxed_in": "r²SCAN+rVV10", "starting_structure": "a calculated one from the Alexandria database"}, "values": {"magnetic_order": "ferrimagnetic", "kind_of_order_is_decided_in_this_method": false, "net_moment_μB_per_formula_unit": 0.34, "magnetisation_T": 0.016, "site_moments_μB": {"Cr": -2.52, "V": 1.09, "Se1": -0.09, "Se2": -0.05}, "spin_polarisation_at_fermi_level_percent": 53, "list_of_orders": [{"order": "parallel spins", "energy_meV_per_magnetic_atom": 0}, {"order": "spins opposed in none of the Cr–V pairs at 3.42 Å and all at 6.55 Å", "energy_meV_per_magnetic_atom": 2.8}, {"order": "spins opposed in all of the Cr–V pairs at 3.42 Å and none at 6.55 Å", "energy_meV_per_magnetic_atom": 4.3}, {"order": "the ground state's order (spins opposed in all of the Cr–V pairs at 3.42 Å and all at 6.55 Å)", "energy_meV_per_magnetic_atom": 4.3}]}, "ground_state": {"method": "r²SCAN+rVV10", "program": "dft", "energy_above_hull_meV_per_atom": 35}, "notes_on_the_results": {"notes": ["By their coarse meshes of k-points, the list's energies can be several meV off.", "The magnetic order is undecided, since the lowest states are too close to rank with confidence. One of them has opposed spins and no net moment, and the values are for another. Spins are opposed in all of the Cr–V pairs at 3.38 Å and in none of the V–V pairs at 3.38 Å.", "This is the lowest state found from 16 collinear starts. The list's distances and energies, per Cr or V atom, are from rougher runs with fewer k-points, on the structure relaxed from parallel spins. With the two compared states relaxed and with the full k-points, this state lies 6.4 meV per Cr or V atom below parallel spins. The list leaves out further states, from +16.7 up.", "This order ends lower than in the list, after a relaxation that strains the crystal by up to 1.3%."]}}